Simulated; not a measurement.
{"formula": "CrNb4S8", "space_group": "P6_3/mmc", "property": "phonon spectrum", "method": {"name": "harmonic phonons by finite displacements in r²SCAN", "program": "The DFT code for the forces and phonopy 4.13 for the interpolation, with our own scripts for the force constants and sums", "known_error": "In our tests on crystals that r²SCAN makes magnetic metals, the highest optical frequency at Γ, without any longitudinal shift, was typically 4% from the measured one and at worst 19% (12 crystals), but it gave a stable ferromagnet (hcp Co) a large imaginary mode in two programs."}, "notes": ["The force constants are from frozen waves at 6 distinct wavevectors, on a superlattice that is at least 13 Å across.", "The k-mesh stands for a supercell 36 Å across, and not the 48 or more that we aim at in a metal, to keep within our limits on one calculation's memory and time.", "Its magnetic state has less symmetry than its space group, as has any distortion that comes with it, which can split modes, and where it makes two kinds of one named point, the softer is listed.", "The electrons are smeared by 0.15 eV, which weakens any anomaly that comes from the Fermi surface.", "The sums over the modes are given whether or not the crystal survives to each temperature, and leave out anharmonicity, thermal expansion, the electrons' part and the spins' part.", "The k-points can move a metal's low modes far: in our tests a denser mesh raised one by half in one metal, and made a large imaginary one real in another.", "An instability that the Fermi surface causes between the calculated wavevectors could be missed, as could a weak one to a uniform strain.", "The Debye temperature is that of a Debye spectrum with the same mean frequency, and can lie far from the usual one, which rests on the sound waves.", "The dispersion's lines are in the reciprocal axes of the conventional cell, and run from Γ up to the wave that doubles the primitive cell. A point with * is interpolated, which is least sure for the lowest branches, and can make a real mode imaginary. The moments make some equivalent directions unlike. Each line is only one of those, and its indices don't say which.", "The remaining notes are on the crystal's structure and ground state.", "Without a U, r²SCAN can turn an insulating sulfide or selenide with moments into a metal, as r²SCAN did GaV₄S₈ in our tests, though most such metals had no gap in HSE06 either.", "r²SCAN can give a metal moments that are too large, or that the real one lacks, and can choose the wrong order."], "structure": {"cell": {"a": 6.682, "c": 12.106}, "sites": [["Cr", "2a", 0, 0, 0], ["Nb", "2b", 0, 0, 0.25], ["Nb", "6h", 0.4937, 0.9874, 0.25], ["S", "4f", "1/3", "2/3", 0.1185], ["S", "12k", 0.1661, 0.3322, 0.6212]], "relaxed_in": "r²SCAN", "starting_structure": "a calculated one from the Materials Project"}, "values": {"has_imaginary_modes": false, "highest_frequency_cm-1": 408, "optical_frequencies_at_gamma_cm-1": [64, 65, 88, 148, 148, 150, 152, 154, 156, 162, 162, 169, 169, 171, 172, 172, 177, 181, 181, 184, 188, 196, 205, 229, 231, 239, 244, 265, 265, 274, 275, 278, 291, 291, 292, 293, 293, 310, 311, 312, 319, 323, 323, 325, 325, 327, 327, 327, 331, 334, 334, 335, 336, 341, 346, 347, 348, 349, 349, 354, 354, 357, 357, 364, 364, 365, 369, 372, 374, 374, 375, 391, 394, 402, 408], "frequencies_at_zone_boundary_cm-1": {"A": [44, 44, 44, 44, 63, 63, 149, 149, 150, 150, 158, 158, 160, 160, 165, 165, 173, 173, 173, 173, 174, 174, 200, 200, 211, 211, 213, 213, 241, 241, 271, 271, 271, 271, 285, 285, 292, 292, 292, 292, 316, 316, 317, 317, 318, 318, 324, 324, 327, 327, 330, 330, 336, 336, 336, 336, 344, 344, 346, 346, 346, 346, 356, 356, 356, 356, 366, 366, 370, 370, 370, 370, 372, 372, 392, 392, 405, 405], "M": [86, 95, 99, 110, 110, 119, 122, 130, 147, 152, 152, 156, 159, 164, 166, 167, 168, 170, 172, 179, 182, 183, 187, 192, 196, 202, 206, 221, 229, 243, 275, 279, 281, 289, 290, 293, 298, 300, 308, 310, 315, 315, 319, 322, 323, 324, 325, 326, 326, 328, 328, 328, 328, 331, 332, 332, 336, 338, 339, 340, 350, 351, 353, 356, 356, 358, 359, 360, 360, 363, 366, 368, 375, 377, 382, 386, 395, 395], "L": [98, 98, 105, 105, 108, 108, 119, 119, 152, 152, 154, 154, 162, 162, 168, 168, 169, 169, 178, 178, 182, 182, 185, 185, 205, 205, 210, 210, 236, 236, 278, 278, 285, 285, 293, 293, 298, 298, 307, 307, 318, 318, 319, 319, 320, 320, 325, 325, 327, 327, 329, 329, 329, 329, 334, 334, 337, 337, 339, 339, 352, 352, 354, 354, 360, 360, 360, 360, 361, 361, 364, 364, 377, 377, 384, 384, 395, 395]}, "dispersion_cm-1": {"(ζ, 0, 0)": {"ζ = 0": [0, 0, 0, 64, 65, 88, 148, 148, 150, 152, 154, 156, 162, 162, 169, 169, 171, 172, 172, 177, 181, 181, 184, 188, 196, 205, 229, 231, 239, 244, 265, 265, 274, 275, 278, 291, 291, 292, 293, 293, 310, 311, 312, 319, 323, 323, 325, 325, 327, 327, 327, 331, 334, 334, 335, 336, 341, 346, 347, 348, 349, 349, 354, 354, 357, 357, 364, 364, 365, 369, 372, 374, 374, 375, 391, 394, 402, 408], "ζ = 1/4*": [51, 56, 81, 85, 92, 106, 139, 144, 146, 154, 155, 155, 157, 159, 163, 168, 169, 171, 172, 173, 182, 187, 189, 195, 196, 198, 221, 227, 233, 243, 270, 276, 278, 284, 286, 288, 291, 297, 297, 302, 312, 313, 317, 320, 325, 326, 326, 327, 328, 328, 330, 331, 331, 332, 333, 334, 335, 339, 344, 345, 346, 348, 353, 355, 356, 359, 361, 361, 362, 366, 371, 371, 374, 375, 393, 393, 395, 400], "ζ = 1/2": [86, 95, 99, 110, 110, 119, 122, 130, 147, 152, 152, 156, 159, 164, 166, 167, 168, 170, 172, 179, 182, 183, 187, 192, 196, 202, 206, 221, 229, 243, 275, 279, 281, 289, 290, 293, 298, 300, 308, 310, 315, 315, 319, 322, 323, 324, 325, 326, 326, 328, 328, 328, 328, 331, 332, 332, 336, 338, 339, 340, 350, 351, 353, 356, 356, 358, 359, 360, 360, 363, 366, 368, 375, 377, 382, 386, 395, 395]}, "(ζ, ζ, 0)": {"ζ = 0": [0, 0, 0, 64, 65, 88, 148, 148, 150, 152, 154, 156, 162, 162, 169, 169, 171, 172, 172, 177, 181, 181, 184, 188, 196, 205, 229, 231, 239, 244, 265, 265, 274, 275, 278, 291, 291, 292, 293, 293, 310, 311, 312, 319, 323, 323, 325, 325, 327, 327, 327, 331, 334, 334, 335, 336, 341, 346, 347, 348, 349, 349, 354, 354, 357, 357, 364, 364, 365, 369, 372, 374, 374, 375, 391, 394, 402, 408], "ζ = 1/3*": [104, 105, 107, 123, 124, 124, 126, 131, 133, 133, 140, 142, 156, 157, 168, 172, 173, 178, 179, 180, 181, 181, 185, 187, 200, 200, 212, 212, 228, 243, 279, 280, 281, 290, 290, 290, 300, 300, 311, 311, 315, 315, 316, 321, 323, 323, 324, 325, 326, 326, 327, 329, 332, 332, 335, 335, 336, 336, 342, 345, 351, 351, 351, 352, 356, 357, 357, 359, 360, 364, 364, 364, 377, 378, 380, 380, 394, 395], "ζ = 1/2": [86, 95, 99, 110, 110, 119, 122, 130, 147, 152, 152, 156, 159, 164, 166, 167, 168, 170, 172, 179, 182, 183, 187, 192, 196, 202, 206, 221, 229, 243, 275, 279, 281, 289, 290, 293, 298, 300, 308, 310, 315, 315, 319, 322, 323, 324, 325, 326, 326, 328, 328, 328, 328, 331, 332, 332, 336, 338, 339, 340, 350, 351, 353, 356, 356, 358, 359, 360, 360, 363, 366, 368, 375, 377, 382, 386, 395, 395]}, "(0, 0, ζ)": {"ζ = 0": [0, 0, 0, 64, 65, 88, 148, 148, 150, 152, 154, 156, 162, 162, 169, 169, 171, 172, 172, 177, 181, 181, 184, 188, 196, 205, 229, 231, 239, 244, 265, 265, 274, 275, 278, 291, 291, 292, 293, 293, 310, 311, 312, 319, 323, 323, 325, 325, 327, 327, 327, 331, 334, 334, 335, 336, 341, 346, 347, 348, 349, 349, 354, 354, 357, 357, 364, 364, 365, 369, 372, 374, 374, 375, 391, 394, 402, 408], "ζ = 1/4*": [23, 23, 34, 59, 59, 82, 148, 149, 149, 151, 155, 156, 161, 163, 167, 169, 170, 170, 172, 176, 176, 177, 196, 197, 198, 204, 224, 226, 240, 243, 267, 267, 273, 274, 280, 290, 291, 291, 292, 292, 312, 313, 313, 318, 321, 323, 323, 324, 327, 327, 328, 331, 335, 335, 336, 336, 342, 345, 347, 347, 348, 348, 355, 355, 357, 357, 365, 366, 367, 368, 372, 373, 373, 373, 391, 394, 403, 407], "ζ = 1/2": [44, 44, 44, 44, 63, 63, 149, 149, 150, 150, 158, 158, 160, 160, 165, 165, 173, 173, 173, 173, 174, 174, 200, 200, 211, 211, 213, 213, 241, 241, 271, 271, 271, 271, 285, 285, 292, 292, 292, 292, 316, 316, 317, 317, 318, 318, 324, 324, 327, 327, 330, 330, 336, 336, 336, 336, 344, 344, 346, 346, 346, 346, 356, 356, 356, 356, 366, 366, 370, 370, 370, 370, 372, 372, 392, 392, 405, 405]}}, "density_of_states": {"bin_width_cm-1": 25, "percent_of_modes": [0, 0, 1, 3, 3, 6, 10, 8, 4, 3, 1, 10, 10, 19, 15, 7, 0]}, "mean_frequency_cm-1": 268, "mean_frequency_by_element_cm-1": {"Cr": 221, "Nb": 213, "S": 301}, "debye_temperature_of_the_mean_frequency_K": 514, "widest_gap_cm-1": 21, "branch_groups": [{"branches": 30, "range_cm-1": [0, 244], "kinetic_energy_percent": {"Nb": 56, "S": 27, "Cr": 17}}, {"branches": 48, "range_cm-1": [265, 408], "kinetic_energy_percent": {"S": 83, "Nb": 15}}], "zero_point_energy_meV_per_atom": 49.8, "vibrational_free_energy_meV_per_atom": {"50 K": 50, "100 K": 48, "200 K": 38, "298 K": 19, "600 K": -78, "1000 K": -266}, "vibrational_entropy_J_per_K_mol_atoms": {"50 K": 1.0, "100 K": 4.8, "200 K": 14.4, "298 K": 22.4, "600 K": 38.5, "1000 K": 50.9}, "isochoric_heat_capacity_J_per_K_mol_atoms": {"50 K": 2.6, "100 K": 9.3, "200 K": 18.2, "298 K": 21.5, "600 K": 24.0, "1000 K": 24.6}, "isochoric_specific_heat_at_298_K_J_per_g_K": 0.411, "mean_on_site_force_constant_N_per_m": {"Cr": 163, "Nb": 298, "S": 183}, "rms_displacement_along_one_axis_at_298_K_Å": {"Cr": 0.068, "Nb": 0.061, "S": 0.07}, "rms_displacement_along_one_axis_at_0_K_Å": {"Cr": 0.041, "Nb": 0.033, "S": 0.045}, "rms_displacement_by_axis_at_298_K_Å": {"Cr": {"c": 0.062, "perpendicular to c": 0.071}, "Nb": {"c": 0.065, "perpendicular to c": 0.059}, "S": {"c": 0.071, "perpendicular to c": 0.07}}}, "ground_state": {"method": "r²SCAN", "program": "dft", "energy_above_hull_meV_per_atom": 0, "magnetic_order": "antiferromagnetic"}, "notes_on_the_results": {"notes": ["The zone's boundary is listed only where a wave doubles the cell. The softest mode there has 58% of its kinetic energy on Nb and 38% on S, and moves the atoms mostly perpendicular to c.", "The forces are those of its calculated antiferromagnetic order at 0 K."]}, "run_times": {"this_property": ["r²SCAN single point, 107 runs (spin-polarised): from 65 s (52 atoms, 64 k-points) to 15 min (104 atoms, 32 k-points) on 16 vCPUs, summing to 7.9 h.", "phonopy, phonon spectrum and thermal properties from given force constants (26 atoms): 3 s on 4 vCPUs (AMD EPYC).", "phonopy, phonon density of states from given force constants (26 atoms): 2 s on 4 vCPUs (AMD EPYC).", "phonopy, phonon dispersion from given force constants (26 atoms): 2 s on 4 vCPUs (AMD EPYC).", "Together these used 126 vCPU-hours."]}}